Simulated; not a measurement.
{"formula": "BaCuP2", "space_group": "Cmcm", "property": "orbital make-up of the electronic states", "method": {"name": "r²SCAN, with Löwdin's projections of the states", "program": "our DFT code", "known_error": "In our tests on 61 crystals, our DFT code and VASP agreed within 0.05 eV on a centre and 1 point on a share nine times in ten, but another choice of orbitals often changes a share by 10 to 60% of itself, and typically moves a centre by 0.1 eV, or by 0.3 for an early metal's d and 0.7 for a metal's p."}, "notes": ["Our DFT code projects the states on free atoms' orbitals, made orthogonal by Löwdin's method, and our own script averages over energy, so counts and shares are approximate.", "A shell's centre is the mean energy of the middle 80% of its filled states, over all its element's atoms, and its marks are the means around their 10% and 90% points. Its count includes its share of the bonds, so a formally empty shell has one too.", "Energies are from the Fermi level, and states are counted down to −12 eV, or −17 for Ba 5p and P 3p. A shell may have gaps between its marks, so its centre is a mean and needn't be a level. Weight in a distant band can pull a mark far out, and the centre too.", "Densities of states are of both spins, and are converged to about 5%, except beside narrow peaks and in dips. Those at the Fermi level are averaged over about 0.1 eV, so beside a steep edge they take in its tail.", "The rest of the states lies in shells that aren't named, such as most elements' outer s, or in no orbital, as between the atoms. Most metals' empty p shells aren't projected on, so their neighbours' counts and shares take in part of that weight.", "The empty d shell of Ba is projected on for the shares, and not for the counts.", "The d shell of Ba is wide enough to take in part of the neighbours' states, so its weight at the Fermi level can be too high.", "These states are calculated without spin–orbit coupling, which would split Ba 5p."], "values": {"filled_shells": {"Ba 5p": {"electrons_per_atom": 6.0, "centre_eV": -13.24, "lower_mark_eV": -13.9, "upper_mark_eV": -11.3}, "Cu 3d": {"electrons_per_atom": 9.7, "centre_eV": -3.25, "lower_mark_eV": -4.3, "upper_mark_eV": -2.0}, "P 3p": {"electrons_per_atom": 4.1, "centre_eV": -3.22, "lower_mark_eV": -7.1, "upper_mark_eV": -0.8}}, "states_at_the_fermi_level_per_eV_per_atom": 0.27, "mean_states_per_eV_per_atom_in_ranges_from_the_fermi_level": {"−1.5 to 0 eV": 0.43, "−0.3 to 0 eV": 0.31, "0 to 0.3 eV": 0.27, "0 to 1.5 eV": 0.27}, "shares_at_the_fermi_level_percent": {"P 3p": 65, "Cu 3d": 14, "Ba 5d": 10, "the rest": 11}, "states_at_the_fermi_level_per_eV_per_atom_of_its_element": {"Ba 5d": 0.1, "Cu 3d": 0.15, "P 3p": 0.35}}, "structure": {"cell": {"a": 4.69, "b": 16.43, "c": 4.254}, "sites": [["Ba", "4c", 0, 0.1039, 0.25], ["Cu", "4c", 0, 0.3117, 0.25], ["P", "4c", 0, 0.4663, 0.25], ["P", "4c", 0, 0.751, 0.25]], "relaxed_in": "r²SCAN", "starting_structure": "a calculated one from the Alexandria database"}, "ground_state": {"method": "r²SCAN", "program": "our DFT code", "energy_above_hull_meV_per_atom": 102, "magnetic_order": "none"}, "notes_on_the_results": {"notes": ["Within 1.5 eV of the Fermi level the density of states, per eV and atom and averaged over about 0.1 eV, is highest (0.67) at the lower end of that range. Within 1.5 eV of the Fermi level it is lowest (0.18) at +0.65 eV."]}, "run_times": {"this_property": ["Our DFT code, r²SCAN single point with density of states, 2 runs (8 atoms, 8×8×8 k-mesh, 3,600-point k-mesh for the density of states): 27 to 33 s each on 16 vCPUs (AMD EPYC).", "Of these, the runs added for the analysis of the shells (methods run: r²SCAN) used 8.8 vCPU-minutes.", "Of these, the runs added for the analysis of the Fermi level (methods run: r²SCAN) used 7.2 vCPU-minutes.", "A calculation may also rest on runs that weren't added for it."]}}